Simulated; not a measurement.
{"material": "amorphous H₃₇B₃₆Si₂₇ at 2.069 g/cm³", "family": "covalent amorphous films", "design": {"base": "B", "second": "H", "second_percent": 37, "third": "Si", "third_percent": 27, "fourth": null, "fourth_percent": 0, "packing": 100}, "nominal_atomic_percent": {"B": 36.0, "H": 37.0, "Si": 27.0}, "method": "One cell of this glass, which learned potentials quenched from the melt and DFT then relaxed. One cell's values scatter about the glass's. Springs hindered gas molecules from forming while it was hot, and where there is Si they also hinder any O from bonding to C or H. The density is an input. So fast a quench leaves far more dangling bonds than a real film has, and the composition may really crystallise or unmix. VASP then calculated the cells in r²SCAN+rVV10 at one k-point, without spin. A cell counts as relaxed if no force is over 0.15 eV/Å. A learned potential proposes how the ions follow a strain or a field, and directions in which it slides are pinned. That can leave one cell's modulus a fifth too high. The moduli are Voigt's averages, an upper bound. Neighbours are counted within 0.4 Å of the sum of their covalent radii but not across four-membered rings, and their means are over the atoms other than hydrogen. The mean bond length averages each kind of bond's median, and leaves out bonds to hydrogen. The formation energy is from the elements' crystals and molecules, whose runs had their own cutoff and k-meshes, with no correction. The electrons' responses are plain r²SCAN's. The spectrum is of independent electrons on a finer mesh, with the empty bands raised by HSE06's shift. The index is at 633 nm, from ε∞ in a finite field, with that spectrum's dispersion. A defect's absorption can pull a cell's index below √ε∞.", "check_against_measurements": {"summary": "Against measurements on deposited films, at their measured densities, this method's mean error, and its root-mean-square error in a change, were: Young's modulus 15% high and 31% (9 cases, and 4 with no value); index 31% high and 76% (10 cases, and 7 with no value); dielectric constant κ 4% low and 23% (13 cases, and 1 with no value). Over amorphous materials of all sorts, they were 1% high and 2% for 50 bond lengths, and 1% high and 13% for 53 coordination numbers. The index did no better than predicting no change. No formation energy or thermal conductivity was compared.", "properties": {"Young's modulus": {"bar": "missed, with an error in a change of 31%, against a bar of 22% and 143% for predicting no change", "least_change_taken_as_resolved": "37%"}, "dielectric constant κ": {"bar": "missed, with an error in a change of 23%, against a bar of 15% and 40% for predicting no change", "least_change_taken_as_resolved": "27%"}, "mean bond length": {"bar": "missed, with an error in a change of 2.7% among films, against a bar of 2% and 22% for predicting no change", "least_change_taken_as_resolved": "4%"}, "mean coordination number": {"bar": "missed, with an error in a change of 13% (15% among films), against a bar of 10% and 69% for predicting no change", "least_change_taken_as_resolved": "17%"}}, "failed": {"refractive index": "an error in a change of 76%, against a bar of 3.5% and 18% for predicting no change"}}, "atoms_in_the_cell": {"B": 48, "H": 50, "Si": 36}, "density_g_per_cm3": 2.069, "youngs_modulus_gpa": 105.799, "mean_coordination": 5.167, "mean_bond_length_angstrom": 1.951, "formation_energy_ev_per_atom": 0.123, "pressure_gpa": 8.13, "static_dielectric_constant": 12.866, "refractive_index": 3.488, "bulk_modulus_gpa": 84.236, "shear_modulus_gpa": 40.986, "electronic_dielectric_constant": 9.994, "hse06_gap_between_levels_at_gamma_ev": 1.276, "failures": [], "structure_from_the_learned_potential": {"cubic_cell_side_angstrom": 10.825, "positions_angstrom": {"B": [[7.304, 10.679, 3.589], [9.621, 10.484, 2.024], [6.95, 0.651, 1.954], [1.727, 3.629, 4.599], [9.825, 5.24, 9.518], [7.214, 7.293, 7.552], [4.597, 3.998, 4.651], [4.257, 2.358, 5.167], [8.73, 0.194, 4.614], [8.884, 9.874, 3.411], [8.074, 2.949, 3.847], [4.184, 8.556, 7.293], [7.389, 2.126, 1.235], [3.06, 4.759, 4.316], [9.956, 7.82, 8.425], [10.112, 0.287, 3.541], [9.074, 5.145, 8.023], [2.137, 4.867, 5.802], [10.051, 1.351, 2.074], [9.511, 2.928, 2.874], [3.099, 4.177, 7.068], [2.822, 6.521, 9.678], [3.533, 9.948, 6.542], [9.059, 2.517, 1.256], [9.025, 6.189, 10.664], [3.285, 3.066, 3.919], [8.418, 8.354, 8.094], [4.608, 3.622, 6.344], [6.788, 2.171, 2.909], [10.348, 6.871, 9.807], [7.979, 5.201, 9.472], [7.583, 1.442, 4.43], [7.531, 5.622, 7.645], [6.601, 6.345, 8.895], [7.942, 10.127, 2.022], [3.343, 2.481, 6.63], [1.796, 3.235, 6.344], [8.951, 6.803, 7.228], [5.128, 9.275, 6.085], [7.944, 3.413, 2.216], [3.89, 5.105, 5.821], [7.516, 6.776, 10.272], [2.488, 2.111, 5.145], [10.411, 6.177, 8.194], [9.366, 1.79, 4.273], [8.846, 7.963, 9.888], [7.119, 7.98, 9.155], [8.559, 0.75, 1.064]], "H": [[8.415, 9.467, 7.502], [0.851, 7.609, 6.512], [6.105, 9.937, 6.277], [0.582, 5.918, 7.635], [4.719, 0.066, 3.668], [7.521, 9.2, 1.428], [5.663, 2.449, 3.063], [10.321, 9.729, 1.441], [6.455, 10.026, 4.073], [2.966, 5.579, 3.457], [4.899, 4.107, 2.226], [8.618, 0.421, 10.741], [1.944, 6.62, 8.877], [9.677, 4.296, 5.508], [1.88, 8.567, 7.895], [6.637, 7.566, 6.566], [10.089, 2.129, 5.149], [1.384, 5.733, 6.035], [3.795, 1.786, 7.562], [8.842, 10.573, 5.707], [4.313, 10.566, 5.8], [3.634, 7.522, 7.242], [9.204, 6.896, 6.065], [10.403, 4.285, 9.935], [9.177, 8.766, 3.905], [0.306, 1.438, 1.568], [7.043, 6.918, 0.594], [4.441, 6.118, 6.076], [8.874, 7.819, 1.705], [5.587, 3.643, 7.008], [6.742, 2.426, 0.28], [9.013, 8.885, 10.61], [7.571, 4.182, 9.917], [6.364, 8.808, 9.523], [0.408, 0.081, 3.915], [6.97, 4.977, 6.826], [6.893, 1.615, 5.497], [2.001, 1.058, 4.906], [4.97, 1.44, 5.008], [9.566, 3.013, 0.317], [5.478, 6.004, 8.975], [7.829, 3.827, 4.603], [7.658, 4.53, 1.941], [5.405, 8.473, 7.278], [0.465, 7.154, 10.459], [3.9, 6.356, 9.149], [0.393, 9.091, 4.768], [5.602, 4.312, 4.122], [9.152, 5.878, 0.975], [2.569, 9.586, 5.94]], "Si": [[2.971, 7.804, 3.93], [4.723, 8.799, 1.138], [6.738, 6.537, 3.819], [3.963, 9.884, 8.728], [2.517, 0.662, 7.511], [9.93, 1.179, 9.174], [5.164, 8.09, 4.465], [5.629, 0.016, 0.646], [1.405, 9.284, 0.913], [2.83, 2.365, 2.136], [1.362, 3.849, 1.145], [8.752, 7.363, 3.081], [0.341, 2.62, 7.583], [1.558, 7.316, 2.113], [2.133, 0.175, 2.251], [8.071, 0.245, 8.222], [4.067, 1.65, 0.366], [0.545, 9.141, 8.122], [6.179, 2.416, 8.65], [3.893, 9.821, 3.074], [2.942, 4.56, 8.998], [3.111, 8.424, 10.366], [4.763, 5.019, 1.088], [0.268, 4.057, 3.227], [5.882, 6.894, 1.732], [2.366, 1.04, 9.798], [0.948, 7.745, 5.062], [10.763, 6.343, 3.523], [5.967, 0.196, 9.19], [1.241, 3.123, 9.725], [0.57, 10.44, 9.979], [4.76, 3.605, 10.068], [9.329, 3.677, 6.802], [2.589, 5.765, 0.713], [0.233, 0.329, 6.999], [7.663, 2.111, 6.962]]}}, "structure_relaxed_by_dft": {"cubic_cell_side_angstrom": 10.825, "positions_angstrom": {"B": [[7.319, 10.66, 3.588], [9.631, 10.492, 2.032], [6.942, 0.649, 1.966], [1.695, 3.595, 4.546], [9.937, 5.308, 9.542], [7.075, 7.232, 7.722], [4.562, 4.015, 4.577], [4.27, 2.366, 5.112], [8.716, 0.258, 4.595], [8.905, 9.887, 3.424], [8.045, 2.994, 3.757], [4.283, 8.431, 7.195], [7.372, 2.097, 1.189], [3.006, 4.749, 4.244], [9.898, 7.886, 8.408], [10.127, 0.318, 3.527], [9.089, 5.141, 8.046], [2.083, 4.85, 5.738], [10.028, 1.371, 2.054], [9.48, 2.996, 2.772], [3.071, 4.197, 7.01], [2.85, 6.547, 9.608], [3.672, 9.922, 6.618], [9.045, 2.511, 1.165], [9.105, 6.214, 10.716], [3.272, 3.058, 3.867], [8.33, 8.309, 8.128], [4.597, 3.664, 6.271], [6.764, 2.226, 2.833], [10.402, 6.937, 9.77], [8.053, 5.184, 9.573], [7.541, 1.47, 4.317], [7.519, 5.565, 7.823], [6.59, 6.3, 9.068], [7.946, 10.13, 2.03], [3.353, 2.504, 6.58], [1.777, 3.21, 6.301], [8.865, 6.79, 7.282], [5.236, 9.267, 6.056], [7.918, 3.438, 2.099], [3.835, 5.12, 5.735], [7.585, 6.75, 10.416], [2.508, 2.097, 5.096], [10.428, 6.215, 8.2], [9.363, 1.841, 4.161], [8.851, 7.981, 9.929], [7.063, 7.927, 9.292], [8.556, 0.732, 1.055]], "H": [[8.225, 9.367, 7.486], [0.957, 7.597, 6.598], [6.28, 9.729, 6.416], [0.597, 5.946, 7.629], [4.785, 0.033, 3.684], [7.515, 9.195, 1.447], [5.623, 2.463, 2.978], [10.304, 9.721, 1.447], [6.469, 10.025, 4.083], [2.888, 5.531, 3.355], [4.82, 4.11, 2.192], [8.598, 0.377, 10.742], [1.991, 6.8, 8.813], [9.632, 4.343, 5.487], [1.796, 8.882, 8.017], [6.399, 7.437, 6.792], [10.044, 2.219, 5.06], [1.289, 5.683, 5.962], [3.771, 1.828, 7.552], [8.814, 10.725, 5.728], [4.568, 10.388, 5.747], [3.553, 7.507, 7.088], [9.045, 6.881, 6.099], [10.561, 4.389, 9.965], [9.233, 8.81, 3.973], [0.281, 1.465, 1.54], [7.193, 6.931, 0.786], [4.383, 6.144, 5.975], [8.869, 7.831, 1.782], [5.569, 3.744, 6.911], [6.684, 2.351, 0.244], [9.01, 8.927, 10.632], [7.687, 4.159, 10.048], [6.356, 8.764, 9.75], [0.418, 0.117, 3.925], [6.91, 4.904, 7.048], [6.898, 1.653, 5.4], [2.088, 1.009, 4.844], [4.994, 1.446, 4.966], [9.55, 2.934, 0.179], [5.501, 5.866, 9.216], [7.805, 3.858, 4.535], [7.608, 4.545, 1.793], [4.994, 8.357, 8.191], [0.53, 7.251, 10.397], [3.967, 6.553, 9.138], [0.351, 9.083, 4.858], [5.554, 4.33, 4.019], [9.35, 5.932, 1.023], [2.732, 9.521, 5.99]], "Si": [[2.968, 7.931, 3.962], [4.732, 8.776, 1.209], [6.8, 6.457, 3.911], [4.026, 9.758, 8.694], [2.607, 0.608, 7.396], [10.038, 0.778, 8.798], [5.185, 7.95, 4.589], [5.616, 10.816, 0.686], [1.409, 9.236, 0.941], [2.822, 2.43, 2.066], [1.335, 3.873, 1.075], [8.764, 7.406, 3.174], [0.287, 2.57, 7.537], [1.613, 7.296, 2.151], [2.217, 0.226, 2.122], [7.94, 0.289, 8.159], [4.05, 1.613, 0.321], [0.381, 9.329, 8.102], [6.19, 2.331, 8.703], [3.866, 9.878, 3.097], [2.959, 4.601, 8.941], [3.127, 8.413, 10.4], [4.776, 5.036, 1.056], [0.244, 4.091, 3.18], [5.918, 6.879, 1.798], [2.398, 0.986, 9.68], [0.992, 7.764, 5.142], [10.801, 6.393, 3.561], [5.959, 0.12, 9.253], [1.289, 3.116, 9.662], [0.602, 10.461, 10.105], [4.768, 3.611, 10.042], [9.31, 3.686, 6.78], [2.603, 5.784, 0.67], [0.395, 0.327, 6.611], [7.576, 2.168, 6.969]]}}, "run_times": ["melt and quenches on learned NEPs in LAMMPS, and an anneal on PET-MAD-S 1.6, 6 runs (134 to 137 atoms): 7,861 to 13,500 s each on 4 vCPUs (AMD EPYC).", "r²SCAN+rVV10 relaxation in VASP, 6 runs (134 to 137 atoms): 554 to 1,018 s each on 16 vCPUs (AMD EPYC, Intel Xeon).", "r²SCAN response to a field in VASP, 4 runs (134 to 137 atoms): 583 to 1,069 s each on 16 vCPUs (AMD EPYC, Intel Xeon).", "r²SCAN+rVV10 force constants in VASP, 3 runs (134 to 137 atoms): 417 to 792 s each on 16 vCPUs (AMD EPYC, Intel Xeon).", "r²SCAN+rVV10 elastic constants in VASP, 5 runs (134 to 137 atoms): 686 to 1,205 s each on 16 vCPUs (AMD EPYC, Intel Xeon).", "HSE06 levels in VASP, 4 runs (134 to 137 atoms): 51 to 103 s each on 16 vCPUs (AMD EPYC, Intel Xeon).", "r²SCAN optical spectrum in VASP, 4 runs (134 to 137 atoms): 234 to 413 s each on 16 vCPUs (AMD EPYC, Intel Xeon).", "r²SCAN+rVV10 force constants in VASP, with no result: 781 s on 16 vCPUs (AMD EPYC).", "r²SCAN+rVV10 elastic constants in VASP, with no result: 372 s on 16 vCPUs (AMD EPYC)."]}